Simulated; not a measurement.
{"formula": "HfAgGa2", "space_group": "P4/mmm", "property": "orbital make-up of the electronic states", "method": {"name": "r²SCAN, with Löwdin's projections of the states", "program": "our DFT code", "known_error": "In our tests on 61 crystals, our DFT code and VASP agreed within 0.05 eV on a centre and 1 point on a share nine times in ten, but another choice of orbitals often changes a share by 10 to 60% of itself, and typically moves a centre by 0.1 eV, or by 0.3 for an early metal's d and 0.7 for a metal's p."}, "notes": ["Our DFT code projects the states on free atoms' orbitals, made orthogonal by Löwdin's method, and our own script averages over energy, so counts and shares are approximate.", "A shell's centre is the mean energy of the middle 80% of its filled states, over all its element's atoms, and its marks are the means around their 10% and 90% points. Its count includes its share of the bonds, so a formally empty shell has one too.", "Energies are from the Fermi level, and states are counted down to −12 eV, or −17 for Hf 5d, Ga 4s and Ga 4p. A shell may have gaps between its marks, so its centre is a mean and needn't be a level. Weight in a distant band can pull a mark far out, and the centre too.", "Densities of states are of both spins, and are converged to about 5%, except beside narrow peaks and in dips. Those at the Fermi level are averaged over about 0.1 eV, so beside a steep edge they take in its tail.", "The rest of the states lies in shells that aren't named, such as most elements' outer s, or in no orbital, as between the atoms. Most metals' empty p shells aren't projected on, so their neighbours' counts and shares take in part of that weight.", "These states are calculated without spin–orbit coupling, which would split Hf 5d."], "structure": {"cell": {"a": 4.176, "c": 3.935}, "sites": [["Hf", "1a", 0, 0, 0], ["Ag", "1c", 0.5, 0.5, 0], ["Ga", "2e", 0, 0.5, 0.5]], "relaxed_in": "r²SCAN", "starting_structure": "a calculated one from the Materials Project"}, "values": {"filled_shells": {"Hf 5d": {"electrons_per_atom": 3.3, "centre_eV": -2.43, "lower_mark_eV": -6.8, "upper_mark_eV": -0.5}, "Ag 4d": {"electrons_per_atom": 9.7, "centre_eV": -5.43, "lower_mark_eV": -6.3, "upper_mark_eV": -3.8}, "Ga 4s": {"electrons_per_atom": 1.1, "centre_eV": -6.68, "lower_mark_eV": -9.5, "upper_mark_eV": -2.5}, "Ga 4p": {"electrons_per_atom": 2.2, "centre_eV": -3.53, "lower_mark_eV": -7.8, "upper_mark_eV": -0.9}}, "states_at_the_fermi_level_per_eV_per_atom": 0.3, "mean_states_per_eV_per_atom_in_ranges_from_the_fermi_level": {"−1.5 to 0 eV": 0.46, "−0.3 to 0 eV": 0.3, "0 to 0.3 eV": 0.31, "0 to 1.5 eV": 0.31}, "shares_at_the_fermi_level_percent": {"Hf 5d": 57, "Ga 4p": 27, "Ag 4d": 6, "Ga 4s": 3, "the rest": 6}, "states_at_the_fermi_level_per_eV_per_atom_of_its_element": {"Hf 5d": 0.68, "Ag 4d": 0.071, "Ga 4s": 0.02, "Ga 4p": 0.16}}, "ground_state": {"method": "r²SCAN", "program": "our DFT code", "energy_above_hull_meV_per_atom": 68, "magnetic_order": "none"}, "notes_on_the_results": {"notes": ["Within 1.5 eV of the Fermi level the density of states, per eV and atom and averaged over about 0.1 eV, is highest (0.67) at the lower end of that range. Within 1.5 eV of the Fermi level it is lowest (0.23) at +1.10 eV."]}, "run_times": {"this_property": ["Our DFT code, r²SCAN single point with density of states (4 atoms, 9×9×9 k-mesh, 4,352-point k-mesh for the density of states): 25 s on 4 vCPUs (AMD EPYC)."]}}